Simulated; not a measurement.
{"formula": "Mg2Au4Sn", "space_group": "C2/m", "property": "relaxed structure and formation energy", "method": {"name": "r²SCAN", "program": "dft", "known_error": "On alloys and other crystals with few anions or none in our tests, it missed measured formation enthalpies by 0.05 eV per atom and volumes by 1.5% on average. Its competing phases and elements may have used any of our builds. Put on one zero, their energies agreed within 0.13 meV per atom in nine of ten, but about one magnetic run in fifty ended in another state."}, "notes": ["The values with spin–orbit coupling rest on a further run, with no atom moved. All the others leave it out.", "The hull is built from a list of measured and predicted phases of these elements, in the same method. Most of those were relaxed by a learned potential and then loosely by DFT, which in a few left the potential's cell as it was.", "In our tests the cohesive energies of 22 transition metals missed by 0.4 eV per atom on average, and a compound carries its elements' errors in proportion.", "The states at the Fermi level are averaged over about 0.1 eV.", "A label such as Mg1 counts that element's sites, in the structure's order.", "The formation energy is relative to hcp Mg, fcc Au and grey Sn.", "Our list of phases has no other structure of this formula, so none was compared.", "r²SCAN puts grey tin, the reference for Sn, about 0.1 eV per atom too far below white tin, the metal (against the real difference in Mehl et al., arXiv:2010.07168). So a metal's formation energy can be about 0.1 eV too high for each Sn atom, as our fit to measured intermetallics also finds, with a wide scatter. That changes its energy above the hull only where elemental Sn is a competing phase."], "structure": {"cell": {"a": 8.51, "b": 4.499, "c": 14.11, "beta": 106.7}, "sites": [["Mg", "4i", 0.2902, 0, 0.4261], ["Mg", "4i", 0.4356, 0, 0.13], ["Au", "2a", 0, 0, 0], ["Au", "2c", 0, 0, 0.5], ["Au", "4i", 0.1553, 0, 0.2102], ["Au", "4i", 0.2785, 0, 0.9277], ["Au", "4i", 0.4106, 0, 0.6309], ["Sn", "4i", 0.1281, 0, 0.7151]], "relaxed_in": "r²SCAN", "before_relaxation": {"source": "a calculated one from the Alexandria database", "space_group": "C2/m", "cell": {"a": 8.734, "b": 4.49, "c": 14.201, "beta": 106.46}, "sites": [["Mg", "4i", 0.2907, 0, 0.4259], ["Mg", "4i", 0.4407, 0, 0.1297], ["Au", "2a", 0, 0, 0], ["Au", "2c", 0, 0, 0.5], ["Au", "4i", 0.1577, 0, 0.2106], ["Au", "4i", 0.2743, 0, 0.9283], ["Au", "4i", 0.4106, 0, 0.6313], ["Sn", "4i", 0.126, 0, 0.7155]]}}, "values": {"formation_energy_eV_per_atom": -0.36, "energy_above_hull_meV_per_atom": 75, "cohesive_energy_eV_per_atom": 3.27, "band_gap_eV": 0.0, "states_at_fermi_level_per_eV_per_atom": 0.26, "unenhanced_sommerfeld_coefficient_mJ_per_K2_per_mol_of_atoms": 0.62, "density_g_per_cm3": 12.26, "volume_Å3_per_atom": 18.48, "magnetic_order": "none", "formation_energy_with_spin_orbit_eV_per_atom": -0.36, "band_gap_with_spin_orbit_eV": 0.0, "states_at_fermi_level_with_spin_orbit_per_eV_per_atom": 0.27, "dimensions_of_bonding": 3, "is_polar": false, "nearest_neighbours_Å": {"Mg–Au": 2.78, "Au–Au": 2.84, "Au–Sn": 2.9}, "neighbours": {"Mg1": "8 Au at 2.78 to 2.94 Å, 2 Sn at 3.21 Å and 2 Mg at 3.27 Å [1 more Sn at 3.55 Å]", "Mg2": "10 Au at 2.78 to 3.25 Å and 2 Sn at 3.29 Å [1 more Sn at 3.73 Å]", "Au1": "8 Au (2 at 2.84, 2 at 2.88 and 4 at 2.92 Å) and 4 Mg at 3.05 Å [cuboctahedron]", "Au2": "6 Mg (4 at 2.87 and 2 at 2.94 Å), 2 Sn at 2.92 Å and 4 Au at 3.14 Å", "Au3": "5 Au (1 at 2.88, 2 at 3.13 and 2 at 3.34 Å), 3 Sn (1 at 2.90 and 2 at 2.91 Å) and 4 Mg (1 at 2.92, 1 at 2.93 and 2 at 2.94 Å)", "Au4": "4 Mg (2 at 2.78 and 2 at 2.86 Å), 7 Au at 2.84 to 3.17 Å and 1 Sn at 2.90 Å [cuboctahedron]", "Au5": "5 Mg (4 at 2.78 to 2.88 and 1 at 3.25 Å), 3 Sn (2 at 2.94 and 1 at 2.97 Å) and 4 Au (2 at 3.14 and 2 at 3.34 Å)", "Sn": "8 Au at 2.90 to 2.97 Å and 4 Mg (2 at 3.21 and 2 at 3.29 Å) [1 more Mg at 3.55 Å]"}, "lowest_mixture_of_other_formulas": [{"formula": "MgAu3", "space_group": "Cmcm", "share_of_atoms": 0.571, "formation_energy_eV_per_atom": -0.408, "structure_is_from": "the Materials Project"}, {"formula": "MgAuSn", "space_group": "F-43m", "share_of_atoms": 0.429, "formation_energy_eV_per_atom": -0.473, "structure_is_from": "the Materials Project"}], "energy_above_that_mixture_meV_per_atom": 75}, "notes_on_the_results": {"notes": ["DFT reaches this structure both by itself and after a learned potential has taken the relaxation's first steps. No distortion of lower symmetry was looked for, except any that an order of spins or orbitals brings, so the crystal may be unstable against one.", "No lower state came from starting with parallel spins."]}, "run_times": {"relaxation_and_ground_state": ["The learned potential PET-MAD, first guess at the structure, which DFT may not use (14 atoms): 14 s on 4 vCPUs (AMD EPYC).", "r²SCAN single point, 2 runs (14 atoms, 36 k-points, spin-polarised): 35 to 42 s each on 4 vCPUs (Intel Xeon).", "r²SCAN single point, 4 runs (14 atoms): from 10 s (162 k-points, light settings) to 27 s (363 k-points) on 16 vCPUs (Intel Xeon), summing to 84 s.", "r²SCAN relaxation, 4 runs (14 atoms): from 14 s (54 k-points, 5 steps) to 53 s (363 k-points, 5 steps) on 16 vCPUs (Intel Xeon), summing to 2.0 min.", "r²SCAN single point with band energies (14 atoms, 189 k-points, bands at 253 k-points): 46 s on 16 vCPUs (Intel Xeon).", "r²SCAN single point with density of states (14 atoms, 98 k-points, 784-point k-mesh for the density of states): 20 s on 16 vCPUs (Intel Xeon).", "r²SCAN+SOC single point with density of states (14 atoms, 98 k-points, 784-point k-mesh for the density of states): 74 s on 16 vCPUs (Intel Xeon).", "Together these used 98 vCPU-minutes."]}}